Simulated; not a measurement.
{"formula": "Sr(BrO3)2", "space_group": "Cc", "property": "spin–orbit splittings at the band edges", "method": {"name": "r²SCAN with spin–orbit coupling", "program": "dft", "known_error": "In our tests on 11 semiconductors with no atom heavier than tellurium, r²SCAN's split-off energies were typically 5% under the measured ones (in Carrier and Wei, arXiv:cond-mat/0403409), while its gaps are usually too narrow, and its spin splittings have had only one test against measurement (Sakano et al., arXiv:1205.3005)."}, "notes": ["The bands, and so the gap, were made self-consistent with spin–orbit coupling, with no atom moved.", "Coordinates of k are in the reciprocal axes of the conventional cell.", "The remaining notes are on the crystal's structure and ground state.", "The gap in r²SCAN is typically 20 to 30% too narrow, by our tests."], "structure": {"cell": {"a": 7.591, "b": 11.775, "c": 7.435, "beta": 120.22}, "sites": [["Sr", "4a", 0, 0.1243, 0], ["Br", "4a", 0.0321, 0.4371, 0.9703], ["Br", "4a", 0.0914, 0.1855, 0.5447], ["O", "4a", 0.0297, 0.0815, 0.3709], ["O", "4a", 0.148, 0.1139, 0.7583], ["O", "4a", 0.1669, 0.4684, 0.4272], ["O", "4a", 0.1986, 0.3335, 0.1037], ["O", "4a", 0.3176, 0.2255, 0.5869], ["O", "4a", 0.3896, 0.1243, 0.2404]], "relaxed_in": "r²SCAN", "starting_structure": "a calculated one from the Materials Project"}, "values": {"r²SCAN_gap_without_the_coupling_eV": 4.91, "r²SCAN_gap_with_the_coupling_eV": 4.87, "valence_top_at": "near k = (0.21, 0, −0.19)", "conduction_bottom_at": "near k = (0.5, 0, −0.33)", "valence_spin_splitting_meV": 2, "conduction_spin_splitting_meV": 33}, "ground_state": {"method": "r²SCAN", "program": "dft", "energy_above_hull_meV_per_atom": 98, "magnetic_order": "none"}, "notes_on_the_results": {"notes": ["Without the coupling, neither edge is a threefold level that lies clear of the other bands, so no split-off energy is given.", "Spins at the valence edge: the band's two branches lie 2.4 meV apart. The edge lies 0.191 Å⁻¹ from Γ, where time reversal makes them meet, and 8.3 meV higher than the band there. That is more than the splitting, so the edge has been moved by something else, and no linear coefficient describes it.", "Spins at the conduction edge: the band's two branches lie 33 meV apart, with their spins along [0 1 0]. The edge is a valley away from the k-points at which time reversal makes them meet, so it has no linear coefficient. Of such points the band comes nearest to the edge at the zone-boundary point k = (0, 1, 0), 50 meV higher, near which its branches part by 2αk, with α of 0.20 eV Å roughly across [1 0 1] and next to nothing along it."]}, "run_times": {"this_property": ["r²SCAN+SOC single point with band energies (18 atoms, 36 k-points, with a search for the band edges over many further k-points): 43 s on 16 vCPUs (AMD EPYC)."]}}